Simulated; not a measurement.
{"material": "amorphous Al₀.₉In₀.₁O₁.₅ on GaN", "family": "amorphous insulators on GaN and silicon carbide", "design": {"channel": "GaN", "host": "Al", "guest": "In", "share": 0.1, "nitrogen": 0}, "what": "one periodic stack of amorphous Al₀.₉In₀.₁O₁.₅ and GaN(0001), with two interfaces", "formula": "Al45Ga120In5H18N120O84", "method": "Quenched from the melt with the learned potential PET-MAD, and partly relaxed in r²SCAN with the channel's inner planes held. The barriers use this stack's line-up, HSE06 edges for the channel, and dielectric-dependent PBE0 edges for the vibrating glass. The channel is two mirrored halves, whose backs are capped with hydrogen and face each other across a gap.", "check_against_measurements": {"summary": "Barriers for holes were compared with 18 photoemission values from three groups, mostly of simple oxides on GaN. A change of insulator within one group's values was 0.63 eV off, against 1.03 eV for predicting no change, but among the metal oxides alone it was hardly better than predicting no change. Barriers for electrons failed the same check (1.6 eV off, no better than no change), and oxynitrides, the interface's own dipole and the other properties are unchecked.", "properties": {"barrier for holes": {"bar": "missed, with an error in a change of 0.63 eV, where 0.5 was allowed and predicting no change gives 1.03", "least_change_taken_as_resolved": "0.65 eV"}}, "failed": {"barrier for electrons": "an error in a change of 1.63 eV, against a bar of 0.50 and 1.60 for predicting no change"}}, "known_limit": "Against 12 measured cases on GaN and SiC, ten of this method's conduction edges were within about 0.8 eV, as often high as low. MgO's was about 3 eV too low, and that of an oxide of Al and Ti 1.5 eV too high. So a change in the barrier for electrons between insulators was no better than predicting none.", "caveats": ["By our own rule, a cell is partly crystallised if its cations' strongest Bragg peak is over half a perfect crystal's. Glassy ones have 0.15 to 0.4 of it, and some lie between.", "The hybrid's gaps of these glasses can miss those of real films by about 2 eV either way. Silica's is 9.9 eV against a measured 8.9 (Afanas'ev and Stesmans, 2000), and MgO's barriers on GaN are 2.3 eV for holes and 0.1 for electrons, against a measured 1.2 and 2.8 (Supardan and colleagues, 2019)."], "against_photoemission": "This very pair wasn't compared. In the check's Al₂O₃ on GaN, the insulator's conduction edge over the channel's valence edge is 0.13 eV above the median of 3 series of measurements (whose values span 0.8 eV), and the barrier for holes is within 0.1 eV of the median of 2 series of measurements (whose values span 0.8 eV). This design may miss by another amount.", "quench_ps": 13.8, "partly_crystallised": false, "strongest_bragg_peak_of_the_cations": 0.27, "barriers_ev": {"electrons": 1.946, "holes": 0.954}, "r2scan_gap_at_one_k_point_ev": 1.95, "largest_force_left_ev_angstrom": 0.089, "structure_from_learned_potential": {"lattice_angstrom": [[9.567, 5.524, 0.0], [-9.567, 5.524, 0.0], [0.0, 0.0, 45.572]], "sites_fractional": [["Ga", 0.002, 0.4999, 0.6163], ["Ga", 0.1673, 0.837, 0.6135], ["Ga", 0.9996, 0.0028, 0.6159], ["Ga", 0.1616, 0.3336, 0.6173], ["Ga", 0.3304, 0.6671, 0.614], ["Ga", 0.3362, 0.1704, 0.6153], ["Ga", 0.5043, 0.4976, 0.6178], ["Ga", 0.658, 0.8222, 0.614], ["Ga", 0.5016, 0.999, 0.6135], ["Ga", 0.6634, 0.328, 0.6156], ["Ga", 0.8335, 0.6619, 0.614], ["Ga", 0.8318, 0.1675, 0.6155], ["N", 0.1643, 0.6685, 0.6005], ["N", 0.3354, 0.0024, 0.6015], ["N", 0.1672, 0.1698, 0.602], ["N", 0.3345, 0.4984, 0.6038], ["N", 0.4964, 0.8316, 0.5997], ["N", 0.5007, 0.3333, 0.6012], ["N", 0.6677, 0.6609, 0.601], ["N", 0.8284, 0.9958, 0.6032], ["N", 0.6668, 0.1651, 0.6007], ["N", 0.8321, 0.4931, 0.6017], ["N", 0.9979, 0.8354, 0.6013], ["N", 0.9972, 0.3329, 0.601], ["Ga", 0.166, 0.6666, 0.5581], ["Ga", 0.3338, 0.0006, 0.5583], ["Ga", 0.1669, 0.1676, 0.559], ["Ga", 0.3337, 0.4991, 0.5597], ["Ga", 0.4993, 0.8331, 0.5577], ["Ga", 0.5003, 0.3338, 0.5587], ["Ga", 0.6664, 0.6652, 0.5584], ["Ga", 0.8329, 0.9996, 0.5592], ["Ga", 0.6672, 0.1669, 0.5582], ["Ga", 0.8334, 0.4984, 0.5588], ["Ga", 0.9994, 0.8339, 0.5584], ["Ga", 0.9998, 0.3336, 0.5586], ["N", 0.0, 0.5, 0.5446], ["N", 0.1667, 0.8333, 0.5446], ["N", 0.0, 0.0, 0.5446], ["N", 0.1667, 0.3333, 0.5446], ["N", 0.3333, 0.6667, 0.5446], ["N", 0.3333, 0.1667, 0.5446], ["N", 0.5, 0.5, 0.5446], ["N", 0.6667, 0.8333, 0.5446], ["N", 0.5, 0.0, 0.5446], ["N", 0.6667, 0.3333, 0.5446], ["N", 0.8333, 0.6667, 0.5446], ["N", 0.8333, 0.1667, 0.5446], ["Ga", 0.0, 0.5, 0.5017], ["Ga", 0.1667, 0.8333, 0.5017], ["Ga", 0.0, 0.0, 0.5017], ["Ga", 0.1667, 0.3333, 0.5017], ["Ga", 0.3333, 0.6667, 0.5017], ["Ga", 0.3333, 0.1667, 0.5017], ["Ga", 0.5, 0.5, 0.5017], ["Ga", 0.6667, 0.8333, 0.5017], ["Ga", 0.5, 0.0, 0.5017], ["Ga", 0.6667, 0.3333, 0.5017], ["Ga", 0.8333, 0.6667, 0.5017], ["Ga", 0.8333, 0.1667, 0.5017], ["N", 0.1667, 0.6667, 0.4877], ["N", 0.3333, 1.0, 0.4877], ["N", 0.1667, 0.1667, 0.4877], ["N", 0.3333, 0.5, 0.4877], ["N", 0.5, 0.8333, 0.4877], ["N", 0.5, 0.3333, 0.4877], ["N", 0.6667, 0.6667, 0.4877], ["N", 0.8333, 1.0, 0.4877], ["N", 0.6667, 0.1667, 0.4877], ["N", 0.8333, 0.5, 0.4877], ["N", 0.0, 0.8333, 0.4877], ["N", 1.0, 0.3333, 0.4877], ["Ga", 0.1667, 0.6667, 0.4447], ["Ga", 0.3333, 1.0, 0.4447], ["Ga", 0.1667, 0.1667, 0.4447], ["Ga", 0.3333, 0.5, 0.4447], ["Ga", 0.5, 0.8333, 0.4447], ["Ga", 0.5, 0.3333, 0.4447], ["Ga", 0.6667, 0.6667, 0.4447], ["Ga", 0.8333, 1.0, 0.4447], ["Ga", 0.6667, 0.1667, 0.4447], ["Ga", 0.8333, 0.5, 0.4447], ["Ga", 0.0, 0.8333, 0.4447], ["Ga", 1.0, 0.3333, 0.4447], ["N", 0.0, 0.5, 0.4307], ["N", 0.1667, 0.8333, 0.4307], ["N", 0.0, 0.0, 0.4307], ["N", 0.1667, 0.3333, 0.4307], ["N", 0.3333, 0.6667, 0.4307], ["N", 0.3333, 0.1667, 0.4307], ["N", 0.5, 0.5, 0.4307], ["N", 0.6667, 0.8333, 0.4307], ["N", 0.5, 0.0, 0.4307], ["N", 0.6667, 0.3333, 0.4307], ["N", 0.8333, 0.6667, 0.4307], ["N", 0.8333, 0.1667, 0.4307], ["Ga", 0.0, 0.5, 0.3877], ["Ga", 0.1667, 0.8333, 0.3877], ["Ga", 0.0, 0.0, 0.3877], ["Ga", 0.1667, 0.3333, 0.3877], ["Ga", 0.3333, 0.6667, 0.3877], ["Ga", 0.3333, 0.1667, 0.3877], ["Ga", 0.5, 0.5, 0.3877], ["Ga", 0.6667, 0.8333, 0.3877], ["Ga", 0.5, 0.0, 0.3877], ["Ga", 0.6667, 0.3333, 0.3877], ["Ga", 0.8333, 0.6667, 0.3877], ["Ga", 0.8333, 0.1667, 0.3877], ["N", 0.1667, 0.6667, 0.3737], ["N", 0.3333, 1.0, 0.3737], ["N", 0.1667, 0.1667, 0.3737], ["N", 0.3333, 0.5, 0.3737], ["N", 0.5, 0.8333, 0.3737], ["N", 0.5, 0.3333, 0.3737], ["N", 0.6667, 0.6667, 0.3737], ["N", 0.8333, 1.0, 0.3737], ["N", 0.6667, 0.1667, 0.3737], ["N", 0.8333, 0.5, 0.3737], ["N", 0.0, 0.8333, 0.3737], ["N", 1.0, 0.3333, 0.3737], ["H", 0.3333, 1.0, 0.3513], ["H", 0.1667, 0.1667, 0.3513], ["H", 0.3333, 0.5, 0.3513], ["H", 0.5, 0.8333, 0.3513], ["H", 0.6667, 0.6667, 0.3513], ["H", 0.6667, 0.1667, 0.3513], ["H", 0.8333, 0.5, 0.3513], ["H", 0.0, 0.8333, 0.3513], ["H", 1.0, 0.3333, 0.3513], ["Ga", 0.0085, 0.504, 0.9999], ["Ga", 0.1676, 0.837, 0.9982], ["Ga", 0.0086, 0.0007, 0.9986], ["Ga", 0.1707, 0.3364, 1.0], ["Ga", 0.341, 0.6723, 0.0], ["Ga", 0.3331, 0.1684, 0.0004], ["Ga", 0.5067, 0.5023, 0.0013], ["Ga", 0.6753, 0.8304, 0.0006], ["Ga", 0.5001, 0.9966, 0.0029], ["Ga", 0.6655, 0.3279, 0.0029], ["Ga", 0.8383, 0.6626, 0.9989], ["Ga", 0.8352, 0.1648, 0.0002], ["N", 0.174, 0.6727, 0.0139], ["N", 0.3346, 0.0022, 0.014], ["N", 0.1674, 0.1691, 0.0143], ["N", 0.338, 0.5031, 0.0133], ["N", 0.5078, 0.832, 0.0145], ["N", 0.5008, 0.3334, 0.0153], ["N", 0.6738, 0.6647, 0.0149], ["N", 0.8406, 0.0006, 0.0132], ["N", 0.6693, 0.1632, 0.0155], ["N", 0.8371, 0.4962, 0.0134], ["N", 0.9988, 0.8316, 0.0139], ["N", 0.0022, 0.334, 0.0133], ["Ga", 0.168, 0.6683, 0.0567], ["Ga", 0.3326, 0.0001, 0.0569], ["Ga", 0.1663, 0.1667, 0.057], ["Ga", 0.3339, 0.5004, 0.0568], ["Ga", 0.5011, 0.8325, 0.0573], ["Ga", 0.4995, 0.3331, 0.0576], ["Ga", 0.6681, 0.6664, 0.0573], ["Ga", 0.8348, 0.0001, 0.0565], ["Ga", 0.6674, 0.1661, 0.0578], ["Ga", 0.8343, 0.5003, 0.0569], ["Ga", 0.9996, 0.8332, 0.0565], ["Ga", 0.0002, 0.3335, 0.0567], ["N", 0.0, 0.5, 0.071], ["N", 0.1667, 0.8333, 0.071], ["N", 0.0, 0.0, 0.071], ["N", 0.1667, 0.3333, 0.071], ["N", 0.3333, 0.6667, 0.071], ["N", 0.3333, 0.1667, 0.071], ["N", 0.5, 0.5, 0.071], ["N", 0.6667, 0.8333, 0.071], ["N", 0.5, 0.0, 0.071], ["N", 0.6667, 0.3333, 0.071], ["N", 0.8333, 0.6667, 0.071], ["N", 0.8333, 0.1667, 0.071], ["Ga", 0.0, 0.5, 0.114], ["Ga", 0.1667, 0.8333, 0.114], ["Ga", 0.0, 0.0, 0.114], ["Ga", 0.1667, 0.3333, 0.114], ["Ga", 0.3333, 0.6667, 0.114], ["Ga", 0.3333, 0.1667, 0.114], ["Ga", 0.5, 0.5, 0.114], ["Ga", 0.6667, 0.8333, 0.114], ["Ga", 0.5, 0.0, 0.114], ["Ga", 0.6667, 0.3333, 0.114], ["Ga", 0.8333, 0.6667, 0.114], ["Ga", 0.8333, 0.1667, 0.114], ["N", 0.1667, 0.6667, 0.128], ["N", 0.3333, 1.0, 0.128], ["N", 0.1667, 0.1667, 0.128], ["N", 0.3333, 0.5, 0.128], ["N", 0.5, 0.8333, 0.128], ["N", 0.5, 0.3333, 0.128], ["N", 0.6667, 0.6667, 0.128], ["N", 0.8333, 1.0, 0.128], ["N", 0.6667, 0.1667, 0.128], ["N", 0.8333, 0.5, 0.128], ["N", 0.0, 0.8333, 0.128], ["N", 1.0, 0.3333, 0.128], ["Ga", 0.1667, 0.6667, 0.171], ["Ga", 0.3333, 1.0, 0.171], ["Ga", 0.1667, 0.1667, 0.171], ["Ga", 0.3333, 0.5, 0.171], ["Ga", 0.5, 0.8333, 0.171], ["Ga", 0.5, 0.3333, 0.171], ["Ga", 0.6667, 0.6667, 0.171], ["Ga", 0.8333, 1.0, 0.171], ["Ga", 0.6667, 0.1667, 0.171], ["Ga", 0.8333, 0.5, 0.171], ["Ga", 0.0, 0.8333, 0.171], ["Ga", 1.0, 0.3333, 0.171], ["N", 0.0, 0.5, 0.185], ["N", 0.1667, 0.8333, 0.185], ["N", 0.0, 0.0, 0.185], ["N", 0.1667, 0.3333, 0.185], ["N", 0.3333, 0.6667, 0.185], ["N", 0.3333, 0.1667, 0.185], ["N", 0.5, 0.5, 0.185], ["N", 0.6667, 0.8333, 0.185], ["N", 0.5, 0.0, 0.185], ["N", 0.6667, 0.3333, 0.185], ["N", 0.8333, 0.6667, 0.185], ["N", 0.8333, 0.1667, 0.185], ["Ga", 0.0, 0.5, 0.228], ["Ga", 0.1667, 0.8333, 0.228], ["Ga", 0.0, 0.0, 0.228], ["Ga", 0.1667, 0.3333, 0.228], ["Ga", 0.3333, 0.6667, 0.228], ["Ga", 0.3333, 0.1667, 0.228], ["Ga", 0.5, 0.5, 0.228], ["Ga", 0.6667, 0.8333, 0.228], ["Ga", 0.5, 0.0, 0.228], ["Ga", 0.6667, 0.3333, 0.228], ["Ga", 0.8333, 0.6667, 0.228], ["Ga", 0.8333, 0.1667, 0.228], ["N", 0.1667, 0.6667, 0.242], ["N", 0.3333, 1.0, 0.242], ["N", 0.1667, 0.1667, 0.242], ["N", 0.3333, 0.5, 0.242], ["N", 0.5, 0.8333, 0.242], ["N", 0.5, 0.3333, 0.242], ["N", 0.6667, 0.6667, 0.242], ["N", 0.8333, 1.0, 0.242], ["N", 0.6667, 0.1667, 0.242], ["N", 0.8333, 0.5, 0.242], ["N", 0.0, 0.8333, 0.242], ["N", 1.0, 0.3333, 0.242], ["H", 0.3333, 1.0, 0.2644], ["H", 0.1667, 0.1667, 0.2644], ["H", 0.3333, 0.5, 0.2644], ["H", 0.5, 0.8333, 0.2644], ["H", 0.6667, 0.6667, 0.2644], ["H", 0.6667, 0.1667, 0.2644], ["H", 0.8333, 0.5, 0.2644], ["H", 0.0, 0.8333, 0.2644], ["H", 1.0, 0.3333, 0.2644], ["In", 0.7191, 0.8685, 0.7201], ["O", 0.8737, 0.8267, 0.9175], ["Al", 0.7739, 0.741, 0.8838], ["O", 0.6404, 0.032, 0.7616], ["Al", 0.705, 0.947, 0.8449], ["Al", 0.5263, 0.6229, 0.6806], ["O", 0.3469, 0.493, 0.6869], ["O", 0.8247, 0.17, 0.6568], ["O", 0.9519, 0.5064, 0.8324], ["O", 0.5384, 0.4789, 0.6579], ["O", 0.4707, 0.0672, 0.8577], ["O", 0.501, 0.6886, 0.8007], ["O", 0.8577, 0.4987, 0.7515], ["Al", 0.0339, 0.8433, 0.7259], ["O", 0.863, 0.0677, 0.7055], ["O", 0.5156, 0.7752, 0.7009], ["Al", 0.549, 0.0005, 0.8889], ["O", 0.1859, 0.1683, 0.7513], ["O", 0.1069, 0.8285, 0.7576], ["Al", 0.6378, 0.6555, 0.7843], ["O", 0.7806, 0.6172, 0.8623], ["Al", 0.9528, 0.5878, 0.9353], ["O", 0.798, 0.1205, 0.8588], ["Al", 0.4759, 0.4401, 0.8913], ["O", 0.6718, 0.4355, 0.7021], ["Al", 0.2733, 0.8472, 0.7732], ["O", 0.164, 0.5664, 0.7096], ["O", 0.1494, 0.8561, 0.6547], ["In", 0.8279, 0.991, 0.9336], ["O", 0.6987, 0.806, 0.961], ["O", 0.0178, 0.1444, 0.9137], ["O", 0.3492, 0.6784, 0.9578], ["In", 0.3738, 0.5133, 0.8235], ["O", 0.6134, 0.2727, 0.9639], ["O", 0.125, 0.7357, 0.802], ["O", 0.2296, 0.3115, 0.8046], ["O", 0.3067, 0.2909, 0.9107], ["O", 0.0546, 0.7345, 0.9121], ["O", 0.1757, 0.1425, 0.8544], ["O", 0.2868, 0.4392, 0.7452], ["O", 0.6894, 0.6862, 0.6982], ["O", 0.4135, 0.2132, 0.8112], ["O", 0.616, 0.6276, 0.9053], ["Al", 0.2929, 0.113, 0.7338], ["Al", 0.6469, 0.1423, 0.9481], ["O", 0.507, 0.9822, 0.9625], ["O", 0.3678, 0.0179, 0.75], ["Al", 0.2865, 0.3532, 0.7129], ["O", 0.7181, 0.309, 0.8625], ["O", 0.0305, 0.0439, 0.6566], ["Al", 0.0576, 0.8899, 0.932], ["O", 0.175, 0.359, 0.9585], ["Al", 0.1507, 0.3144, 0.7709], ["Al", 0.2032, 0.4804, 0.8729], ["Al", 0.1771, 0.0249, 0.6695], ["O", 0.5794, 0.3843, 0.9139], ["Al", 0.0191, 0.8162, 0.7927], ["Al", 0.4586, 0.8399, 0.9375], ["O", 0.1462, 0.8546, 0.9601], ["Al", 0.0051, 0.0987, 0.7331], ["O", 0.5302, 0.987, 0.6542], ["Al", 0.502, 0.3336, 0.9482], ["O", 0.2379, 0.5861, 0.8406], ["O", 0.6492, 0.7912, 0.7604], ["O", 0.7072, 0.9561, 0.8069], ["O", 0.5803, 0.2692, 0.7587], ["Al", 0.4773, 0.8194, 0.6677], ["Al", 0.5498, 0.245, 0.8424], ["Al", 0.4008, 0.9022, 0.8399], ["Al", 0.7976, 0.1065, 0.7846], ["O", 0.1123, 0.3425, 0.656], ["O", 0.8467, 0.2542, 0.807], ["Al", 0.87, 0.309, 0.8458], ["O", 0.5337, 0.8822, 0.8584], ["O", 0.9294, 0.9125, 0.735], ["Al", 0.0296, 0.6854, 0.6688], ["Al", 0.535, 0.8452, 0.7812], ["O", 0.4123, 0.8985, 0.8019], ["Al", 0.9811, 0.1712, 0.6757], ["O", 0.0385, 0.3387, 0.8614], ["O", 0.3914, 0.268, 0.7098], ["O", 0.808, 0.8917, 0.8638], ["O", 0.107, 0.9867, 0.8046], ["O", 0.3142, 0.6838, 0.6546], ["In", 0.9311, 0.4508, 0.7863], ["Al", 0.6875, 0.4317, 0.741], ["Al", 0.7796, 0.605, 0.6884], ["O", 0.3443, 0.7461, 0.7578], ["Al", 0.5539, 0.1091, 0.7439], ["O", 0.05, 0.5365, 0.9598], ["O", 0.176, 0.9879, 0.7067], ["Al", 0.7016, 0.3388, 0.8994], ["O", 0.5476, 0.5048, 0.9613], ["O", 0.8366, 0.6351, 0.9575], ["O", 0.2259, 0.8076, 0.8569], ["O", 0.3297, 0.2159, 0.9613], ["O", 0.6216, 0.9249, 0.9169], ["O", 0.6003, 0.5022, 0.7621], ["Al", 0.1722, 0.2115, 0.9389], ["Al", 0.1907, 0.5206, 0.9436], ["Al", 0.2283, 0.1526, 0.8162], ["O", 0.6014, 0.1374, 0.7071], ["O", 0.9617, 0.1697, 0.7646], ["O", 0.3652, 0.4796, 0.8689], ["O", 0.201, 0.9986, 0.9031], ["O", 0.041, 0.0298, 0.9575], ["O", 0.0436, 0.5435, 0.6561], ["Al", 0.2154, 0.8436, 0.8947], ["O", 0.3371, 0.167, 0.6563], ["Al", 0.7494, 0.5564, 0.8272], ["O", 0.5698, 0.5166, 0.8151], ["Al", 0.6931, 0.6587, 0.9418], ["In", 0.9884, 0.1281, 0.8688], ["Al", 0.5141, 0.3203, 0.6781], ["Al", 0.1254, 0.6512, 0.8344], ["Al", 0.2356, 0.5736, 0.7441], ["O", 0.4552, 0.2936, 0.8673], ["O", 0.1976, 0.5412, 0.907], ["O", 0.5775, 0.75, 0.6498], ["O", 0.625, 0.2746, 0.6551], ["Al", 0.6614, 0.1479, 0.6723], ["O", 0.8594, 0.6429, 0.6533], ["O", 0.9581, 0.6981, 0.7024], ["Al", 0.1931, 0.5193, 0.6753], ["O", 0.6799, 0.3774, 0.8143], ["O", 0.1112, 0.2264, 0.7043], ["O", 0.8549, 0.4378, 0.9167], ["Al", 0.2899, 0.165, 0.8835], ["O", 0.3795, 0.8789, 0.9079], ["O", 0.8004, 0.1434, 0.9599], ["O", 0.1163, 0.4631, 0.7731], ["O", 0.6215, 0.1582, 0.9109], ["Al", 0.5453, 0.3595, 0.79], ["O", 0.8305, 0.6973, 0.7993]]}, "structure_after_r2scan": {"lattice_angstrom": [[9.567, 5.524, 0.0], [-9.567, 5.524, 0.0], [0.0, 0.0, 45.572]], "sites_fractional": [["Ga", 0.0007, 0.4997, 0.6164], ["Ga", 0.1661, 0.8365, 0.6141], ["Ga", 0.9983, 0.0029, 0.6162], ["Ga", 0.1607, 0.3338, 0.6173], ["Ga", 0.3292, 0.6671, 0.6141], ["Ga", 0.3351, 0.1702, 0.6156], ["Ga", 0.503, 0.4976, 0.6179], ["Ga", 0.6571, 0.8223, 0.6143], ["Ga", 0.5008, 0.9991, 0.6138], ["Ga", 0.6621, 0.3281, 0.6159], ["Ga", 0.8325, 0.662, 0.6144], ["Ga", 0.8306, 0.1681, 0.6158], ["N", 0.1633, 0.6685, 0.6005], ["N", 0.3342, 0.0019, 0.6017], ["N", 0.1663, 0.1698, 0.602], ["N", 0.3336, 0.4987, 0.6036], ["N", 0.4957, 0.8316, 0.5998], ["N", 0.4996, 0.3332, 0.6013], ["N", 0.6667, 0.6611, 0.6012], ["N", 0.8275, 0.9962, 0.6033], ["N", 0.6656, 0.1653, 0.6008], ["N", 0.8311, 0.4932, 0.6018], ["N", 0.9971, 0.8355, 0.6015], ["N", 0.9963, 0.333, 0.6011], ["Ga", 0.1659, 0.6667, 0.5583], ["Ga", 0.3337, 0.0005, 0.5586], ["Ga", 0.1669, 0.1678, 0.5592], ["Ga", 0.3336, 0.4991, 0.5597], ["Ga", 0.4992, 0.8332, 0.5579], ["Ga", 0.5002, 0.3337, 0.5589], ["Ga", 0.6664, 0.6652, 0.5586], ["Ga", 0.8327, 0.9997, 0.5594], ["Ga", 0.6671, 0.167, 0.5584], ["Ga", 0.8333, 0.4984, 0.559], ["Ga", 0.9993, 0.8339, 0.5587], ["Ga", 0.9997, 0.3337, 0.5588], ["N", 0.0, 0.5, 0.5446], ["N", 0.1667, 0.8333, 0.5446], ["N", 0.0, 0.0, 0.5446], ["N", 0.1667, 0.3333, 0.5446], ["N", 0.3333, 0.6667, 0.5446], ["N", 0.3333, 0.1667, 0.5446], ["N", 0.5, 0.5, 0.5446], ["N", 0.6667, 0.8333, 0.5446], ["N", 0.5, 0.0, 0.5446], ["N", 0.6667, 0.3333, 0.5446], ["N", 0.8333, 0.6667, 0.5446], ["N", 0.8333, 0.1667, 0.5446], ["Ga", 0.0, 0.5, 0.5017], ["Ga", 0.1667, 0.8333, 0.5017], ["Ga", 0.0, 0.0, 0.5017], ["Ga", 0.1667, 0.3333, 0.5017], ["Ga", 0.3333, 0.6667, 0.5017], ["Ga", 0.3333, 0.1667, 0.5017], ["Ga", 0.5, 0.5, 0.5017], ["Ga", 0.6667, 0.8333, 0.5017], ["Ga", 0.5, 0.0, 0.5017], ["Ga", 0.6667, 0.3333, 0.5017], ["Ga", 0.8333, 0.6667, 0.5017], ["Ga", 0.8333, 0.1667, 0.5017], ["N", 0.1667, 0.6667, 0.4877], ["N", 0.3333, 1.0, 0.4877], ["N", 0.1667, 0.1667, 0.4877], ["N", 0.3333, 0.5, 0.4877], ["N", 0.5, 0.8333, 0.4877], ["N", 0.5, 0.3333, 0.4877], ["N", 0.6667, 0.6667, 0.4877], ["N", 0.8333, 1.0, 0.4877], ["N", 0.6667, 0.1667, 0.4877], ["N", 0.8333, 0.5, 0.4877], ["N", 0.0, 0.8333, 0.4877], ["N", 1.0, 0.3333, 0.4877], ["Ga", 0.1667, 0.6667, 0.4447], ["Ga", 0.3333, 1.0, 0.4447], ["Ga", 0.1667, 0.1667, 0.4447], ["Ga", 0.3333, 0.5, 0.4447], ["Ga", 0.5, 0.8333, 0.4447], ["Ga", 0.5, 0.3333, 0.4447], ["Ga", 0.6667, 0.6667, 0.4447], ["Ga", 0.8333, 1.0, 0.4447], ["Ga", 0.6667, 0.1667, 0.4447], ["Ga", 0.8333, 0.5, 0.4447], ["Ga", 0.0, 0.8333, 0.4447], ["Ga", 1.0, 0.3333, 0.4447], ["N", 0.0, 0.5, 0.4307], ["N", 0.1667, 0.8333, 0.4307], ["N", 0.0, 0.0, 0.4307], ["N", 0.1667, 0.3333, 0.4307], ["N", 0.3333, 0.6667, 0.4307], ["N", 0.3333, 0.1667, 0.4307], ["N", 0.5, 0.5, 0.4307], ["N", 0.6667, 0.8333, 0.4307], ["N", 0.5, 0.0, 0.4307], ["N", 0.6667, 0.3333, 0.4307], ["N", 0.8333, 0.6667, 0.4307], ["N", 0.8333, 0.1667, 0.4307], ["Ga", 0.0, 0.5, 0.3877], ["Ga", 0.1667, 0.8333, 0.3877], ["Ga", 0.0, 0.0, 0.3877], ["Ga", 0.1667, 0.3333, 0.3877], ["Ga", 0.3333, 0.6667, 0.3877], ["Ga", 0.3333, 0.1667, 0.3877], ["Ga", 0.5, 0.5, 0.3877], ["Ga", 0.6667, 0.8333, 0.3877], ["Ga", 0.5, 0.0, 0.3877], ["Ga", 0.6667, 0.3333, 0.3877], ["Ga", 0.8333, 0.6667, 0.3877], ["Ga", 0.8333, 0.1667, 0.3877], ["N", 0.1667, 0.6667, 0.3737], ["N", 0.3333, 1.0, 0.3737], ["N", 0.1667, 0.1667, 0.3737], ["N", 0.3333, 0.5, 0.3737], ["N", 0.5, 0.8333, 0.3737], ["N", 0.5, 0.3333, 0.3737], ["N", 0.6667, 0.6667, 0.3737], ["N", 0.8333, 1.0, 0.3737], ["N", 0.6667, 0.1667, 0.3737], ["N", 0.8333, 0.5, 0.3737], ["N", 0.0, 0.8333, 0.3737], ["N", 1.0, 0.3333, 0.3737], ["H", 0.3333, 1.0, 0.3513], ["H", 0.1667, 0.1667, 0.3513], ["H", 0.3333, 0.5, 0.3513], ["H", 0.5, 0.8333, 0.3513], ["H", 0.6667, 0.6667, 0.3513], ["H", 0.6667, 0.1667, 0.3513], ["H", 0.8333, 0.5, 0.3513], ["H", 0.0, 0.8333, 0.3513], ["H", 1.0, 0.3333, 0.3513], ["Ga", 0.0069, 0.505, 0.9999], ["Ga", 0.1659, 0.838, 0.9982], ["Ga", 0.0069, 0.0015, 0.9985], ["Ga", 0.1696, 0.3371, 0.9998], ["Ga", 0.3397, 0.6732, 0.9998], ["Ga", 0.3319, 0.1695, 0.0002], ["Ga", 0.5064, 0.5038, 0.0012], ["Ga", 0.674, 0.8314, 0.0005], ["Ga", 0.4986, 0.9974, 0.0027], ["Ga", 0.6641, 0.3287, 0.0026], ["Ga", 0.8367, 0.6637, 0.9989], ["Ga", 0.8335, 0.1655, 1.0], ["N", 0.1729, 0.6734, 0.0138], ["N", 0.3335, 0.0031, 0.014], ["N", 0.1663, 0.1699, 0.0143], ["N", 0.3373, 0.5041, 0.0132], ["N", 0.5065, 0.8329, 0.0144], ["N", 0.5001, 0.3346, 0.0153], ["N", 0.6731, 0.6661, 0.015], ["N", 0.8393, 0.0017, 0.0132], ["N", 0.6679, 0.1641, 0.0155], ["N", 0.8358, 0.4971, 0.0134], ["N", 0.9973, 0.8324, 0.014], ["N", 0.0011, 0.3348, 0.0133], ["Ga", 0.1679, 0.6685, 0.0565], ["Ga", 0.3324, 0.0003, 0.0568], ["Ga", 0.1662, 0.1668, 0.0568], ["Ga", 0.3338, 0.5006, 0.0566], ["Ga", 0.5009, 0.8326, 0.0572], ["Ga", 0.4994, 0.3332, 0.0575], ["Ga", 0.6681, 0.6667, 0.0572], ["Ga", 0.8348, 0.0003, 0.0564], ["Ga", 0.6672, 0.1663, 0.0577], ["Ga", 0.8341, 0.5004, 0.0567], ["Ga", 0.9993, 0.8333, 0.0565], ["Ga", 1.0, 0.3335, 0.0565], ["N", 0.0, 0.5, 0.071], ["N", 0.1667, 0.8333, 0.071], ["N", 0.0, 0.0, 0.071], ["N", 0.1667, 0.3333, 0.071], ["N", 0.3333, 0.6667, 0.071], ["N", 0.3333, 0.1667, 0.071], ["N", 0.5, 0.5, 0.071], ["N", 0.6667, 0.8333, 0.071], ["N", 0.5, 0.0, 0.071], ["N", 0.6667, 0.3333, 0.071], ["N", 0.8333, 0.6667, 0.071], ["N", 0.8333, 0.1667, 0.071], ["Ga", 0.0, 0.5, 0.114], ["Ga", 0.1667, 0.8333, 0.114], ["Ga", 0.0, 0.0, 0.114], ["Ga", 0.1667, 0.3333, 0.114], ["Ga", 0.3333, 0.6667, 0.114], ["Ga", 0.3333, 0.1667, 0.114], ["Ga", 0.5, 0.5, 0.114], ["Ga", 0.6667, 0.8333, 0.114], ["Ga", 0.5, 0.0, 0.114], ["Ga", 0.6667, 0.3333, 0.114], ["Ga", 0.8333, 0.6667, 0.114], ["Ga", 0.8333, 0.1667, 0.114], ["N", 0.1667, 0.6667, 0.128], ["N", 0.3333, 1.0, 0.128], ["N", 0.1667, 0.1667, 0.128], ["N", 0.3333, 0.5, 0.128], ["N", 0.5, 0.8333, 0.128], ["N", 0.5, 0.3333, 0.128], ["N", 0.6667, 0.6667, 0.128], ["N", 0.8333, 1.0, 0.128], ["N", 0.6667, 0.1667, 0.128], ["N", 0.8333, 0.5, 0.128], ["N", 0.0, 0.8333, 0.128], ["N", 1.0, 0.3333, 0.128], ["Ga", 0.1667, 0.6667, 0.171], ["Ga", 0.3333, 1.0, 0.171], ["Ga", 0.1667, 0.1667, 0.171], ["Ga", 0.3333, 0.5, 0.171], ["Ga", 0.5, 0.8333, 0.171], ["Ga", 0.5, 0.3333, 0.171], ["Ga", 0.6667, 0.6667, 0.171], ["Ga", 0.8333, 1.0, 0.171], ["Ga", 0.6667, 0.1667, 0.171], ["Ga", 0.8333, 0.5, 0.171], ["Ga", 0.0, 0.8333, 0.171], ["Ga", 1.0, 0.3333, 0.171], ["N", 0.0, 0.5, 0.185], ["N", 0.1667, 0.8333, 0.185], ["N", 0.0, 0.0, 0.185], ["N", 0.1667, 0.3333, 0.185], ["N", 0.3333, 0.6667, 0.185], ["N", 0.3333, 0.1667, 0.185], ["N", 0.5, 0.5, 0.185], ["N", 0.6667, 0.8333, 0.185], ["N", 0.5, 0.0, 0.185], ["N", 0.6667, 0.3333, 0.185], ["N", 0.8333, 0.6667, 0.185], ["N", 0.8333, 0.1667, 0.185], ["Ga", 0.0, 0.5, 0.228], ["Ga", 0.1667, 0.8333, 0.228], ["Ga", 0.0, 0.0, 0.228], ["Ga", 0.1667, 0.3333, 0.228], ["Ga", 0.3333, 0.6667, 0.228], ["Ga", 0.3333, 0.1667, 0.228], ["Ga", 0.5, 0.5, 0.228], ["Ga", 0.6667, 0.8333, 0.228], ["Ga", 0.5, 0.0, 0.228], ["Ga", 0.6667, 0.3333, 0.228], ["Ga", 0.8333, 0.6667, 0.228], ["Ga", 0.8333, 0.1667, 0.228], ["N", 0.1667, 0.6667, 0.242], ["N", 0.3333, 1.0, 0.242], ["N", 0.1667, 0.1667, 0.242], ["N", 0.3333, 0.5, 0.242], ["N", 0.5, 0.8333, 0.242], ["N", 0.5, 0.3333, 0.242], ["N", 0.6667, 0.6667, 0.242], ["N", 0.8333, 1.0, 0.242], ["N", 0.6667, 0.1667, 0.242], ["N", 0.8333, 0.5, 0.242], ["N", 0.0, 0.8333, 0.242], ["N", 1.0, 0.3333, 0.242], ["H", 0.3333, 1.0, 0.2644], ["H", 0.1667, 0.1667, 0.2644], ["H", 0.3333, 0.5, 0.2644], ["H", 0.5, 0.8333, 0.2644], ["H", 0.6667, 0.6667, 0.2644], ["H", 0.6667, 0.1667, 0.2644], ["H", 0.8333, 0.5, 0.2644], ["H", 0.0, 0.8333, 0.2644], ["H", 1.0, 0.3333, 0.2644], ["In", 0.7152, 0.8687, 0.7206], ["O", 0.8657, 0.8233, 0.9179], ["Al", 0.7666, 0.7419, 0.8836], ["O", 0.6354, 0.0338, 0.7619], ["Al", 0.6989, 0.9494, 0.845], ["Al", 0.5234, 0.6229, 0.6812], ["O", 0.3442, 0.4937, 0.6878], ["O", 0.8229, 0.1724, 0.657], ["O", 0.9449, 0.509, 0.8324], ["O", 0.534, 0.4787, 0.658], ["O", 0.4648, 0.0687, 0.8577], ["O", 0.4955, 0.6919, 0.8015], ["O", 0.8504, 0.5014, 0.7513], ["Al", 0.0285, 0.8446, 0.7262], ["O", 0.8588, 0.0667, 0.7052], ["O", 0.5116, 0.7747, 0.7013], ["Al", 0.5442, 0.0029, 0.8885], ["O", 0.1825, 0.1725, 0.7511], ["O", 0.1023, 0.8307, 0.7578], ["Al", 0.6291, 0.6555, 0.7844], ["O", 0.7735, 0.619, 0.862], ["Al", 0.949, 0.5887, 0.9351], ["O", 0.7888, 0.1227, 0.8592], ["Al", 0.4692, 0.441, 0.8911], ["O", 0.6664, 0.4355, 0.7022], ["Al", 0.2684, 0.8491, 0.7734], ["O", 0.159, 0.5678, 0.7094], ["O", 0.1461, 0.8557, 0.6551], ["In", 0.822, 0.9908, 0.9328], ["O", 0.6965, 0.8078, 0.9611], ["O", 0.0118, 0.144, 0.9135], ["O", 0.3448, 0.6796, 0.9576], ["In", 0.3668, 0.5149, 0.8236], ["O", 0.6102, 0.2732, 0.9637], ["O", 0.1219, 0.7416, 0.8024], ["O", 0.221, 0.3134, 0.8047], ["O", 0.299, 0.2917, 0.9106], ["O", 0.0511, 0.7363, 0.9124], ["O", 0.1667, 0.1438, 0.8543], ["O", 0.2814, 0.4421, 0.7457], ["O", 0.6867, 0.6863, 0.6987], ["O", 0.405, 0.2146, 0.8113], ["O", 0.6101, 0.6276, 0.9054], ["Al", 0.2881, 0.1142, 0.7341], ["Al", 0.6424, 0.1422, 0.9476], ["O", 0.5028, 0.9826, 0.9624], ["O", 0.3627, 0.0189, 0.7501], ["Al", 0.2821, 0.354, 0.7138], ["O", 0.7109, 0.312, 0.8623], ["O", 0.0288, 0.0451, 0.6568], ["Al", 0.0525, 0.8902, 0.9321], ["O", 0.1704, 0.3603, 0.9585], ["Al", 0.1434, 0.3179, 0.771], ["Al", 0.1963, 0.4829, 0.8729], ["Al", 0.174, 0.0244, 0.6698], ["O", 0.5724, 0.3835, 0.9136], ["Al", 0.0129, 0.8181, 0.7927], ["Al", 0.4525, 0.841, 0.937], ["O", 0.1426, 0.8584, 0.9604], ["Al", 0.0005, 0.1006, 0.7333], ["O", 0.5295, 0.9876, 0.6544], ["Al", 0.4992, 0.3355, 0.9481], ["O", 0.2307, 0.5874, 0.8405], ["O", 0.6409, 0.7904, 0.7605], ["O", 0.7046, 0.9586, 0.8071], ["O", 0.5734, 0.2698, 0.7588], ["Al", 0.476, 0.8198, 0.6681], ["Al", 0.5417, 0.2463, 0.8423], ["Al", 0.395, 0.9041, 0.8397], ["Al", 0.7927, 0.1086, 0.7847], ["O", 0.1122, 0.3437, 0.6559], ["O", 0.8412, 0.2558, 0.8071], ["Al", 0.8626, 0.3119, 0.8458], ["O", 0.527, 0.8831, 0.8583], ["O", 0.925, 0.9145, 0.7356], ["Al", 0.0277, 0.6846, 0.6695], ["Al", 0.5295, 0.8467, 0.7815], ["O", 0.4087, 0.9017, 0.8018], ["Al", 0.9785, 0.1726, 0.6759], ["O", 0.0303, 0.3415, 0.8619], ["O", 0.3864, 0.2685, 0.7099], ["O", 0.8009, 0.8949, 0.8647], ["O", 0.0975, 0.9891, 0.8045], ["O", 0.3141, 0.6831, 0.6546], ["In", 0.9224, 0.4522, 0.7863], ["Al", 0.6797, 0.4324, 0.7412], ["Al", 0.7765, 0.605, 0.6887], ["O", 0.3373, 0.7467, 0.758], ["Al", 0.5485, 0.11, 0.7441], ["O", 0.046, 0.5379, 0.9599], ["O", 0.1705, 0.9894, 0.707], ["Al", 0.696, 0.3398, 0.8992], ["O", 0.5479, 0.5071, 0.9614], ["O", 0.8348, 0.6368, 0.9576], ["O", 0.2202, 0.8093, 0.8569], ["O", 0.3273, 0.2191, 0.9613], ["O", 0.6158, 0.9268, 0.9168], ["O", 0.592, 0.5023, 0.7621], ["Al", 0.1661, 0.212, 0.9387], ["Al", 0.1859, 0.5216, 0.9434], ["Al", 0.2199, 0.1546, 0.8161], ["O", 0.5963, 0.1382, 0.7073], ["O", 0.9561, 0.1718, 0.7646], ["O", 0.3584, 0.4819, 0.8692], ["O", 0.1941, 0.0001, 0.903], ["O", 0.0365, 0.0311, 0.9575], ["O", 0.0423, 0.5439, 0.6561], ["Al", 0.2102, 0.8462, 0.8944], ["O", 0.3346, 0.1658, 0.6565], ["Al", 0.7429, 0.5571, 0.8269], ["O", 0.5628, 0.5175, 0.815], ["Al", 0.6931, 0.6627, 0.9414], ["In", 0.9806, 0.1319, 0.8686], ["Al", 0.5098, 0.32, 0.6784], ["Al", 0.1187, 0.6529, 0.8343], ["Al", 0.2288, 0.5751, 0.7442], ["O", 0.4464, 0.2944, 0.8672], ["O", 0.1911, 0.5445, 0.9069], ["O", 0.5778, 0.752, 0.6504], ["O", 0.6221, 0.275, 0.6553], ["Al", 0.6588, 0.1492, 0.6727], ["O", 0.8571, 0.642, 0.6537], ["O", 0.9546, 0.6995, 0.7027], ["Al", 0.192, 0.5197, 0.6756], ["O", 0.6725, 0.3776, 0.8141], ["O", 0.1061, 0.2309, 0.7048], ["O", 0.8484, 0.4385, 0.9169], ["Al", 0.2812, 0.1666, 0.8832], ["O", 0.3742, 0.8829, 0.9079], ["O", 0.7952, 0.1429, 0.96], ["O", 0.1074, 0.4649, 0.7728], ["O", 0.617, 0.1598, 0.9107], ["Al", 0.5372, 0.3598, 0.79], ["O", 0.8251, 0.6979, 0.7992]]}, "definitions": "The barrier for holes is the channel's valence edge less the insulator's, and that for electrons is the insulator's conduction edge less the channel's. By our own rule, the glass's valence edge passes over one filled level for every 20 anions, which in oxides usually puts it 0.2 to 0.7 eV under the highest, and with nitrogen can put it further. Its conduction edge passes over up to as many empty levels that are spread over fewer than ten atoms.", "run_times": ["r²SCAN and HSE06 on the channel's crystal (4 atoms): 11 s on 16 vCPUs (Intel Xeon).", "melt, quench and vibrations of the glass with PET-MAD, 6 runs (125 atoms): 2,133 to 3,824 s each on 4 vCPUs (AMD EPYC, Intel Xeon).", "r²SCAN relaxation of the glass in the DFT code, 6 runs (125 atoms): 81 to 755 s each on 16 vCPUs (AMD EPYC, Intel Xeon).", "levels of the glass in the DFT code, once with HSE06 and twice with dielectric-dependent PBE0, 6 runs (125 atoms): 150 to 313 s each on 16 vCPUs (AMD EPYC, Intel Xeon).", "melt and quench of the insulator on the channel with PET-MAD, 10 runs (302 atoms): 1,565 to 1,977 s each on 16 vCPUs (AMD EPYC).", "r²SCAN relaxation of the stack in the DFT code, 10 runs (392 atoms): 258 to 489 s each on 16 vCPUs (AMD EPYC, Intel Xeon)."]}